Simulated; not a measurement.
{"formula": "Bi3AsTe6", "space_group": "R3m", "property": "lattice thermal conductivity", "of": {"temperature_K": 600}, "method": {"name": "the phonons' Boltzmann equation with three-phonon, four-phonon and isotope scattering, and wave-like tunnelling between branches, on forces from r²SCAN+rVV10", "program": "The DFT code, phono3py 4.13 and FourPhonon 1.3, with our own scripts for the force constants", "known_error": "In our tests near 300 K, some in PBEsol, crystals that were too anharmonic for this method or had imaginary modes came out at 0.3 to 4 times the measured value."}, "notes": ["Bi and As are ordered here on sites with like surroundings, over which a real sample may mix them at random. The conductivity is the ordered model's. Scattering by disorder is left out, so the disordered alloy's may be several times lower, above all where it mixes unlike masses.", "An element's sites are numbered in the order in which the structure lists them.", "Wavevectors q are in the reciprocal axes of the conventional cell.", "The vibrations are calculated without spin–orbit coupling, which can shift them with such heavy atoms.", "The remaining notes are on the crystal's structure and ground state.", "Without spin–orbit coupling, the gap in r²SCAN+rVV10 of a compound of Pb, Bi or Po can be far wider than the real one, as it is in PbTe and Bi₂Te₃.", "With spin–orbit coupling a gap in r²SCAN+rVV10 is usually too narrow, so it needn't be nearer the real one than the gap without."], "caution": "Some of these results are doubtful; see the notes after them.", "structure": {"cell": {"a": 4.304, "c": 62.139}, "sites": [["Bi", "3a", 0, 0, 0], ["Bi", "3a", 0, 0, 0.1056], ["Bi", "3a", 0, 0, 0.506], ["As", "3a", 0, 0, 0.6049], ["Te", "3a", 0, 0, 0.2009], ["Te", "3a", 0, 0, 0.2998], ["Te", "3a", 0, 0, 0.4107], ["Te", "3a", 0, 0, 0.6952], ["Te", "3a", 0, 0, 0.8058], ["Te", "3a", 0, 0, 0.9148]], "relaxed_in": "r²SCAN+rVV10", "starting_structure": "a calculated one, made by putting other elements into a structure from the Materials Project or the Crystallography Open Database and relaxing it with the learned potential PET-OMat"}, "values": {"conductivity_W_per_m_K": null}, "ground_state": {"method": "r²SCAN+rVV10", "program": "dft", "energy_above_hull_meV_per_atom": 21, "magnetic_order": "none"}, "notes_on_the_results": {"notes": ["The conductivity isn't settled, since in displacements as large as thermal motion's at 600 K the cubic forces are 30.1% of the harmonic ones, and we trust force constants of the lattice at rest only up to 30%. The fitted force constants give no imaginary phonon.", "Its phonons' widths are on average 47.2% of their frequencies, counting none as over 100%, where we trust this perturbation theory only up to 8%. Without four-phonon scattering, whose calculated rates are unsure once they are so high, the mean width would be 28.9%. Much of the heat would pass by tunnelling between modes, which this method overestimates in a crystal of weakly bound layers, chains or molecules. The solution itself came to 0.31 W/(m K), as a mean over directions. That and the figures below may be far off, and count as no values. In our tests, crystals that were too anharmonic mostly came out at 0.4 to 0.9 times their measured conductivities, but CuI at 4 times. The force constants were fitted to the forces in 142 randomly displaced supercells, with Born charges found by perturbation theory with r²SCAN.", "By direction, the solution came to 0.36 W/(m K) in the plane of a and b, and 0.21 along c. The lowest isn't settled, since much of it is tunnelling between modes, which this method overestimates across weakly bound layers or chains.", "The heat capacity is 1.24 MJ/(m³ K). In displacements as large as classical thermal motion's, the cubic forces are 30% of the harmonic ones. The strongest bonds set that figure, which says little of a loosely held atom. Over all the modes, most of which carry little heat, the phonons' widths are on average 47.2% of their frequencies, and would be 28.9% without four-phonon scattering. Four-phonon collisions make 34% of the scattering of those that carry the heat.", "Half of the heat is carried by phonons below 27 cm⁻¹, and nine tenths below 121, in a spectrum that reaches 174. Half is carried by free paths of over 1.6 nm, in modes that hold 1.6% of the heat capacity. Half is carried by phonons that are faster than 1.1 km/s, and half by those that live longer than 1.2 ps. These medians follow whichever modes still carry the heat, so more scattering can raise them.", "By frequency, in steps of 20 cm⁻¹ from zero, the shares of the heat are 25, 39, 9, 3, 7, 6 and 9%, with 1% above 140. By branch, counted from the lowest at each wavevector, the first 6 carry 10, 10, 11, 6, 24 and 7%, and the other 24 together 33%.", "These are the 8 modes with the largest shares of the heat on this mesh of 1,089 wavevectors, each with its number of equivalent wavevectors, its frequency, speed and lifetime, and their joint share: branch 3 at q = (0, 0, 1/3), ×2, 4 cm⁻¹, 2.1 km/s, 120 ps, 4.5%; branch 5 at q = (1/11, 0, 0), ×6, 23 cm⁻¹, 2.2 km/s, 3.7 ps, 3.5%; branch 5 at q = (1/11, 0, 1/3), ×6, 24 cm⁻¹, 2.0 km/s, 4.6 ps, 3.2%; branch 5 at q = (0, 1/11, 1/3), ×6, 23 cm⁻¹, 2.4 km/s, 2.8 ps, 2.8%; branch 5 at q = (0, 1/11, 2/3), ×6, 23 cm⁻¹, 2.3 km/s, 2.4 ps, 1.9%; branch 2 at q = (0, 0, 1/3), ×2, 3 cm⁻¹, 1.6 km/s, 91 ps, 1.9%; branch 1 at q = (0, 0, 1/3), ×2, 3 cm⁻¹, 1.6 km/s, 91 ps, 1.9%; branch 1 at q = (1/11, 0, 1), ×6, 12 cm⁻¹, 1.1 km/s, 11 ps, 1.6%. The modes nearest Γ also stand for the longer waves that the mesh misses, so their shares, and those of the lowest frequencies, depend on the mesh. The four-phonon rates are sampled at random, so the lifetime and share of a mode that is scattered mostly that way can be far off.", "It would be 24% higher without four-phonon scattering, the same with one isotope of each element, and the same by relaxation times, which treat every collision as resisting the flow. Tunnelling between modes gives 73% of it, or 0.23 W/(m K), which is left out of the shares of the heat above. Our own correction for the longest sound waves, which phono3py's mesh samples poorly, has taken 4% off the conductivity. In grains of 100 nm, whose walls scatter every phonon, it is 0.31 W/(m K), or 100% as much. Of the heat in those grains, tunnelling aside, half is carried below 28 cm⁻¹ and nine tenths below 122, and the lowest three branches carry 31%. Tunnelling isn't calculated again for the mean values without four-phonon scattering, with one isotope of each element and in grains, but is held at 0.23 W/(m K).", "By the fitted force constants, the lowest optical mode at Γ is 13 cm⁻¹, moving the atoms mostly perpendicular to c, with 46% of its kinetic energy on Bi (21% on Bi1 and 13% on Bi2), 39% on Te and 16% on As; and the lowest mode of the waves that double the cell, at q = (0, 0, 3/2), is 10 cm⁻¹, moving the atoms mostly perpendicular to c, with 45% of its kinetic energy on Te (17% on Te6 and 14% on Te2), 35% on Bi (35% on Bi1) and 20% on As. Under 40 cm⁻¹ the fit can be off by tens of cm⁻¹, and can hide a weak instability.", "At 600 K its phonons are strongly damped. Heat then also shifts their frequencies, which is left out, and can change the value by a third or more.", "In its harmonic spectrum, by frozen waves, a mode at Γ or on the zone's boundary is too soft, beside the calculation's noise, to be sure of its frequency or that it's real."]}, "run_times": {"this_property": ["Drawing of randomly displaced supercells: 1 s on 4 vCPUs (Intel Xeon).", "r²SCAN+rVV10 single point, 146 runs: from 26 s (30 atoms, 32 k-points) to 2.2 min (50 atoms, 32 k-points) on 16 vCPUs (AMD EPYC), summing to 2.2 h.", "r²SCAN DFPT permittivity and Born charges with their ground state (10 atoms, 169 k-points, further k-points of its own for the field's response): 2.0 min on 16 vCPUs (AMD EPYC).", "phono3py and FourPhonon, phonon Boltzmann transport with three-phonon scattering and randomly sampled four-phonon processes, after a fit of force constants to given forces (10 atoms, 1,089 three-phonon q-points): 6.7 min on 16 vCPUs (AMD EPYC).", "Together these used 37 vCPU-hours."]}}